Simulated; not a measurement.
{"title": "The residual resistivity of amorphous Ni54Al36N10", "composition, at.%": {"Ni": 54.3, "Al": 35.7, "N": 10.0}, "series": ["The residual resistivity of amorphous Ni–Al–N with Ni:Al about 3:2", "The residual resistivity of amorphous Ni–Al–N with about 10 at.% N"], "method": "The Kubo–Greenwood formula, summed by our own script on the levels and velocities of plane-wave PAW DFT in VASP 6.6.1, in PBEsol, r²SCAN and LDA, all on structures that PBEsol relaxed at 520 eV on 2×2×2 k-points. Each method has one self-consistent run on each cell, on 8 other inequivalent k-points, at 400 eV, with a Gaussian smearing of 0.1 eV and the PBE PAW datasets N, Al and Ni. The moments are collinear and began parallel, but were free to turn over, and no other magnetic order was tried. Each spin's resistivity is fitted alone, and the two are combined in parallel, as if no spin flipped. PBEsol comes first, since r²SCAN tends to overestimate metals' moments. Since weak moments are easily lost, each run's charge first settled without spin, and moments of 0.4 μB on each Ni then had 20 steps of plain mixing, before Pulay's. The atoms' relaxation lacked that care, and may have had smaller moments or none. A periodic cell conducts perfectly by itself, so each one's conductivity, as a mean over directions, was summed with an added scattering rate η of 0.1 to 0.5 eV (a Lorentzian's half width), and fitted to 1/(ρ + aη) + cη. The result is the cells' mean ρ, and the extrapolation is our own. The atoms are at rest, so it leaves out phonons, as well as grain boundaries, surfaces, spin–orbit coupling and localisation beyond the cell.", "structures found by": "Three glasses of 140 atoms in a cube were quenched on the learned potential PET-MAD-XS, which has no spin, with every mass set to 40 u. Each random packing was held at 4200 K for 4 ps, cooled to 1260 K at a fixed volume, in 20 ps, and then further at zero pressure. The learned potential PET-MAD relaxed its atoms, and PBEsol then relaxed those and its volume. That is a far faster quench than any real one, and a deposited film may be less dense, differently ordered, partly crystalline or of several phases.", "our tests": "We haven't tested the size of the glass's cell, or the speed of its quench.", "lab check": "This method missed its lab check on glasses. r²SCAN (or PBEsol, for one with moments) was off by a factor of 1.5 on average, where our limit for passing is 1.35, against the measured resistivities of 14 amorphous alloys of transition metals with Si, Al or N. It was too low for 12 of them, and sevenfold too low for the richest in Si. It also put two of Ti with Si in the wrong order, among three pairs that differ only in composition. All were of two elements, only one had N, and none had Cu, Ru, Rh, Ir, B, C, O or two transition metals.", "doubts": ["Its moments began parallel, and its electrons' spins never flip. Unaligned moments or spin–orbit coupling could raise the value. r²SCAN tends to overestimate metals' moments."], "results": {"PBEsol": {"the residual resistivity, in µΩ·cm": 146, "the same from each cell alone, µΩ·cm": [148, 145, 145], "the same from η of 0.2 to 0.6 eV, µΩ·cm": 146, "the same for each spin alone, along the starting moments and against them, as a mean over the cells with spin, µΩ·cm": [290, 290], "states at the Fermi level, per eV and atom": 0.55, "mean and largest size of an atom's moment, μB": [0.0, 0.11], "each cell's net moment and the sum of its atoms' moments' sizes, μB": [[0.0, 0.0], [0.0, 0.0]]}, "r²SCAN": {"the residual resistivity, in µΩ·cm": 152, "the same from each cell alone, µΩ·cm": [153, 153, 151], "the same from η of 0.2 to 0.6 eV, µΩ·cm": 152, "the same for each spin alone, along the starting moments and against them, as a mean over the cells with spin, µΩ·cm": [300, 310], "states at the Fermi level, per eV and atom": 0.51, "mean and largest size of an atom's moment, μB": [0.01, 0.66], "each cell's net moment and the sum of its atoms' moments' sizes, μB": [[2.3, 2.4]]}, "LDA": {"the residual resistivity, in µΩ·cm": 145, "the same from each cell alone, µΩ·cm": [146, 144, 144], "the same from η of 0.2 to 0.6 eV, µΩ·cm": 144, "the same for each spin alone, along the starting moments and against them, as a mean over the cells with spin, µΩ·cm": [290, 290], "states at the Fermi level, per eV and atom": 0.54, "mean and largest size of an atom's moment, μB": [0.0, 0.0], "each cell's net moment and the sum of its atoms' moments' sizes, μB": [[0.0, 0.0], [0.0, 0.0], [0.0, 0.0]]}}, "the methods' range, as % of their mean": 5, "each element's rough share of the states at the Fermi level within the atoms' spheres, in PBEsol, %": {"Ni": 92, "Al": 4, "N": 4}, "the relaxed cells, in PBEsol": {"density, g/cm³": 6.17, "shortest and typical distance from an atom of the first element to the nearest of the second, Å": {"N–N": [2.68, 2.85], "N–Al": [1.8, 1.89], "N–Ni": [1.8, 1.97], "Al–Al": [2.53, 2.74], "Al–Ni": [2.24, 2.36], "Ni–Ni": [2.28, 2.4]}}, "the first cell": {"vectors, Å": [[11.749, 0.0, 0.0], [0.0, 11.749, 0.0], [0.0, 0.0, 11.749]], "atoms, Å": [["N", 9.6, 9.73, 3.47], ["N", 3.57, 10.0, 3.68], ["N", 4.82, 2.54, 8.28], ["N", 2.37, 0.98, 7.7], ["N", 1.2, 8.2, 4.18], ["N", 1.4, 2.61, 3.94], ["N", 3.12, 7.27, 2.08], ["N", 11.21, 1.1, 0.35], ["N", 11.38, 0.54, 3.1], ["N", 3.6, 3.34, 11.11], ["N", 4.89, 11.72, 6.25], ["N", 3.33, 2.87, 5.99], ["N", 2.07, 11.68, 5.25], ["N", 2.17, 0.72, 2.12], ["Al", 8.87, 9.88, 9.79], ["Al", 8.3, 4.71, 0.15], ["Al", 2.76, 11.38, 8.96], ["Al", 4.19, 8.29, 3.24], ["Al", 8.96, 10.87, 7.24], ["Al", 10.65, 4.46, 7.82], ["Al", 5.8, 8.79, 7.56], ["Al", 1.14, 8.21, 6.04], ["Al", 9.58, 9.84, 1.54], ["Al", 7.4, 2.85, 5.77], ["Al", 0.6, 7.42, 11.42], ["Al", 0.48, 0.74, 10.38], ["Al", 0.26, 4.82, 10.98], ["Al", 3.61, 0.5, 1.02], ["Al", 7.73, 7.02, 1.7], ["Al", 7.84, 4.97, 3.62], ["Al", 8.61, 6.91, 9.91], ["Al", 2.95, 2.81, 7.88], ["Al", 1.54, 7.11, 8.57], ["Al", 8.26, 0.63, 0.32], ["Al", 0.54, 11.72, 1.42], ["Al", 10.34, 1.8, 8.37], ["Al", 2.97, 6.4, 10.87], ["Al", 4.67, 6.29, 6.74], ["Al", 5.6, 0.81, 7.85], ["Al", 7.92, 2.74, 9.5], ["Al", 7.21, 0.66, 2.98], ["Al", 3.34, 1.02, 6.02], ["Al", 1.32, 7.94, 2.37], ["Al", 2.48, 5.51, 2.61], ["Al", 10.14, 2.37, 11.08], ["Al", 10.78, 6.36, 4.02], ["Al", 1.41, 0.7, 3.77], ["Al", 11.39, 2.35, 4.66], ["Al", 10.55, 1.92, 2.05], ["Al", 5.79, 4.1, 7.88], ["Al", 0.48, 9.78, 10.16], ["Al", 2.04, 3.93, 5.18], ["Al", 4.03, 10.13, 5.55], ["Al", 4.72, 6.41, 1.37], ["Al", 2.58, 2.61, 2.41], ["Al", 10.2, 11.39, 4.21], ["Al", 7.67, 7.3, 5.58], ["Al", 5.02, 2.42, 10.12], ["Al", 4.77, 3.46, 4.99], ["Al", 5.26, 6.62, 9.42], ["Al", 6.35, 10.29, 11.03], ["Al", 6.75, 9.3, 3.74], ["Al", 10.7, 8.53, 8.12], ["Al", 0.94, 0.08, 6.78], ["Ni", 11.14, 10.03, 6.24], ["Ni", 0.53, 3.82, 2.65], ["Ni", 5.97, 8.54, 1.51], ["Ni", 6.93, 6.45, 7.79], ["Ni", 5.08, 10.88, 2.79], ["Ni", 4.49, 0.09, 10.56], ["Ni", 0.27, 2.99, 9.49], ["Ni", 9.04, 0.51, 9.74], ["Ni", 8.24, 8.66, 7.59], ["Ni", 8.03, 1.32, 7.6], ["Ni", 1.75, 9.96, 4.53], ["Ni", 2.52, 4.27, 0.62], ["Ni", 11.51, 4.6, 5.57], ["Ni", 10.04, 7.82, 5.84], ["Ni", 2.69, 8.46, 0.5], ["Ni", 5.87, 1.04, 4.99], ["Ni", 11.22, 8.93, 3.93], ["Ni", 9.7, 2.96, 6.23], ["Ni", 2.47, 10.32, 2.1], ["Ni", 2.67, 1.7, 10.84], ["Ni", 8.95, 7.9, 3.51], ["Ni", 11.09, 6.49, 9.42], ["Ni", 10.47, 4.04, 0.96], ["Ni", 6.49, 10.49, 6.01], ["Ni", 6.48, 5.09, 5.66], ["Ni", 10.72, 7.75, 1.72], ["Ni", 0.39, 9.53, 0.79], ["Ni", 9.62, 4.5, 9.92], ["Ni", 2.28, 10.85, 11.28], ["Ni", 10.44, 0.74, 6.28], ["Ni", 10.06, 4.01, 3.61], ["Ni", 7.22, 10.52, 1.5], ["Ni", 2.65, 8.71, 9.87], ["Ni", 5.3, 8.04, 5.39], ["Ni", 5.94, 0.72, 0.82], ["Ni", 0.34, 2.59, 7.02], ["Ni", 10.99, 11.07, 8.6], ["Ni", 9.14, 5.28, 5.61], ["Ni", 6.99, 10.71, 8.61], ["Ni", 4.77, 8.11, 11.14], ["Ni", 0.31, 5.8, 1.5], ["Ni", 4.46, 4.17, 2.73], ["Ni", 8.93, 2.04, 4.02], ["Ni", 8.64, 9.67, 5.15], ["Ni", 2.36, 6.14, 6.51], ["Ni", 6.81, 2.85, 11.65], ["Ni", 6.81, 8.4, 9.66], ["Ni", 1.25, 4.65, 7.94], ["Ni", 6.47, 4.71, 1.59], ["Ni", 8.02, 8.66, 0.02], ["Ni", 8.17, 4.27, 7.67], ["Ni", 8.36, 2.79, 1.77], ["Ni", 9.31, 6.46, 7.69], ["Ni", 4.83, 1.62, 2.91], ["Ni", 1.31, 6.19, 4.48], ["Ni", 10.34, 8.58, 11.06], ["Ni", 3.39, 8.41, 7.39], ["Ni", 7.01, 4.88, 9.84], ["Ni", 4.44, 10.12, 0.59], ["Ni", 10.43, 11.06, 11.38], ["Ni", 6.74, 0.78, 10.14], ["Ni", 2.34, 4.04, 9.99], ["Ni", 6.58, 3.0, 3.47], ["Ni", 11.63, 6.49, 6.97], ["Ni", 4.57, 2.76, 0.84], ["Ni", 1.26, 9.59, 7.95], ["Ni", 8.13, 0.35, 5.35], ["Ni", 3.41, 5.5, 8.59], ["Ni", 6.59, 6.6, 11.49], ["Ni", 0.71, 2.71, 0.29], ["Ni", 4.04, 5.85, 4.51], ["Ni", 6.16, 6.76, 3.52], ["Ni", 10.15, 6.26, 11.67], ["Ni", 4.63, 9.81, 9.33], ["Ni", 4.81, 4.85, 11.14], ["Ni", 9.53, 5.75, 2.14]]}, "run_times": ["melting and quenching, on the learned potential PET-MAD-XS, 3 runs (140 atoms): 745 to 1,165 s each on 4 vCPUs (AMD EPYC, Intel Xeon).", "relaxations with the learned potential PET-MAD, and not DFT, 3 runs (140 atoms): 27 to 105 s each on 4 vCPUs (AMD EPYC).", "PBEsol test for moments, in VASP, 3 runs (140 atoms): 632 to 700 s each on 32 vCPUs (AMD EPYC, Intel Xeon).", "PBEsol relaxation, in VASP, 6 runs (140 atoms): 345 to 2,958 s each on 32 vCPUs (AMD EPYC, Intel Xeon).", "r²SCAN single point with optical matrix elements, in VASP, 3 runs (140 atoms): 3,345 to 5,128 s each on 32 vCPUs (Intel Xeon).", "PBEsol single point with optical matrix elements, in VASP, 3 runs (140 atoms): 1,398 to 1,993 s each on 32 vCPUs (Intel Xeon).", "LDA single point with optical matrix elements, in VASP, 3 runs (140 atoms): 1,499 to 2,727 s each on 32 vCPUs (AMD EPYC, Intel Xeon)."]}